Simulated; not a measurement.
{"material": "amorphous SiO₂/largely crystalline HfO₂ with an oxide layer of 75% U and 25% Yb", "family": "dipole layers between amorphous silica and largely crystalline hafnia", "design": {"dopant": "U", "codopant": "Yb", "share": 25}, "added_cations_1e14_per_cm2": {"U": 5.44, "Yb": 1.81}, "method": "Learned potentials made this structure. NEP89 quenched the two films, and PET-MAD relaxed them, and then, with every mass set to 25 u, melted the middle of the stack at 5000 K, held it at 3200 K for 4.5 ps, cooled it to 1400 K in 9 ps and then to 100 K, and relaxed it. r²SCAN in VASP at 420 eV (PAW, Γ point, dipole correction) then relaxed it for up to 12 steps, towards 0.12 eV/Å. Atoms tagged 0 stayed where the potentials put them, and those tagged 2 moved as one body. A threshold shift is the vacuum step of a blank, which is the same stack with a layer of HfO₂, less this stack's. The learned potential is poor for open 4f shells, so it melted Lu in place of Yb, and only the DFT relaxation tells the two apart. There Yb is trivalent, with its 4f electrons held in the core, so their levels are left out of the gap. Our DFT code has no PAW file of Eu, Gd or Yb with 4f in the core, so VASP calculated these cells. The undoped ones are our DFT code's.", "check_against_measurements": "This method missed its check: for six elements, differences between mean shifts were 0.32 V off, where 0.25 was allowed and predicting no change gives 0.44. That supports a large change's direction, and not its size. The other quantities are unchecked. No measured shift was compared for U. No measured shift was compared for Yb.", "limits": "There is no silicon channel, gate metal or fixed charge, and the layer was put at the interface by hand. The potentials have no explicit long-range electrostatics. PET-MAD's energies favour large dipoles more than r²SCAN's do, so it probably exaggerates differences between layers. The slab's free faces can set its gap. The melt's height is fixed by an assumed volume for each oxide, which the added thickness mostly repeats.", "note": "This is one small glass. Its step scatters from glass to glass by 0.6 to 1.2 V, depending on the layer, so only the mean of many is a prediction. A state's shares are of its weight inside VASP's PAW spheres, and another division would give other shares.", "zero_of_the_shifts": "The blank only adds HfO₂ to HfO₂, which should shift nothing, yet its vacuum step lies 0.26 ± 0.05 V from that of the stack with no layer, for an unknown cause. So the zero of these shifts is unsure by about that much, and those from the blank were mostly more negative than the measured ones. This layer's mean shift is negative from the blank and positive from the stack with no layer, so the calculation doesn't show which way it moves a threshold.", "threshold_shift_of_all_cells_V": {"mean": -0.079, "standard_error": 0.065, "cells": 127, "mean_from_the_stack_with_no_layer": 0.186}, "r2SCAN": {"vacuum_step_hafnia_less_silica_eV": -1.165, "slab_gap_eV": 1.623, "highest_filled_state_shares": {"Si": 0.01, "O": 0.92, "Hf": 0.0, "U": 0.06, "Yb": 0.02}, "lowest_empty_state_shares": {"Si": 0.0, "O": 0.05, "Hf": 0.01, "U": 0.94, "Yb": 0.0}, "threshold_shift_V": -0.668, "largest_force_left_eV_per_angstrom": 0.377, "dopants": {"U": {"effective_coordination_number": 4.04, "oxygen_bond_angstrom": 1.983, "share_of_its_oxygens_on_Si": 0.41, "share_of_its_oxygens_on_Hf": 0.45}, "Yb": {"effective_coordination_number": 4.67, "oxygen_bond_angstrom": 2.185, "share_of_its_oxygens_on_Si": 0.75, "share_of_its_oxygens_on_Hf": 0.08}}, "Si_O_Si_bridges": 37, "oxygens_on_one_Si": 22, "O_O_bonds": 0}, "structure_from_the_learned_potentials": {"cell_angstrom": [10.5, 10.5, 30.0], "elements": "Si O O O O Si O Si O O O O O O O O Si O O O O Si Si O Si Si Si Si O O O O O O O O O Si O O O Si Si O O O Si O Si Si Si Si O O Si O O O O O O O Si Si O O Si Si O Si O O Hf O O O Hf O O Hf O Hf Hf Hf O O O Hf Hf Hf O O O O O O O O O O O Hf O Hf Hf O O O Hf Hf O Hf O Hf O O O O O Hf Hf O O O O O Hf O O O O Hf Hf O Hf O O O O O O O Hf Hf U O Yb O U O U U O O O O O O O O O O O U U O Yb O O O O O O", "tags": "11111001100110100000000001110111011111111100100110011011011010110000000121211111112121121212121212212222112111111121222221222111221221112222122211111111111111111111111111111", "positions_angstrom": [[3.411, 7.898, 16.099], [5.221, 4.067, 11.077], [1.802, 6.46, 12.021], [4.652, 6.637, 10.864], [4.121, 0.226, 10.212], [8.188, 0.898, 6.677], [1.486, 5.811, 5.029], [2.682, 10.366, 10.881], [10.472, 4.765, 11.118], [5.612, 6.841, 7.025], [10.018, 4.666, 8.288], [10.385, 2.53, 12.306], [0.024, 4.638, 17.008], [2.063, 1.444, 7.649], [5.196, 0.782, 15.576], [3.98, 1.221, 5.7], [5.26, 0.381, 6.271], [0.76, 6.857, 7.344], [5.217, 0.581, 7.871], [10.128, 4.132, 5.781], [8.543, 2.496, 7.004], [6.962, 6.324, 7.824], [1.515, 7.2, 5.938], [6.756, 0.891, 5.865], [4.861, 9.972, 8.979], [1.508, 5.185, 11.052], [0.335, 1.305, 11.273], [9.673, 1.063, 17.2], [9.312, 0.175, 5.703], [2.846, 9.114, 11.87], [9.01, 4.745, 13.25], [2.541, 3.984, 11.462], [3.102, 7.544, 6.151], [8.718, 8.993, 10.233], [5.516, 10.459, 12.846], [4.042, 5.3, 13.126], [6.228, 9.36, 9.556], [4.119, 4.088, 17.182], [1.718, 10.122, 9.606], [0.137, 1.589, 9.637], [6.499, 5.592, 9.223], [7.46, 5.304, 13.359], [1.259, 4.335, 5.742], [4.125, 8.691, 8.286], [1.718, 5.699, 9.542], [7.865, 5.227, 6.958], [2.407, 1.551, 6.018], [8.102, 3.367, 11.213], [9.408, 3.868, 11.93], [0.943, 5.465, 8.165], [9.067, 4.085, 7.037], [7.72, 9.148, 8.985], [4.684, 4.461, 15.685], [0.387, 9.993, 7.568], [8.562, 9.957, 11.544], [10.097, 10.484, 11.768], [1.448, 0.438, 5.322], [7.627, 0.684, 11.163], [6.97, 5.89, 11.905], [7.754, 7.709, 8.256], [1.942, 1.145, 11.619], [8.077, 10.421, 8.023], [5.884, 5.594, 10.728], [3.999, 3.955, 12.23], [0.643, 8.482, 5.385], [5.111, 9.277, 5.946], [0.287, 9.986, 5.944], [4.492, 8.036, 6.829], [2.027, 2.975, 5.284], [0.948, 0.635, 8.569], [1.867, 4.512, 7.245], [5.11, 7.958, 13.398], [8.524, 9.801, 23.433], [2.82, 9.396, 16.503], [4.644, 9.794, 24.919], [2.617, 6.956, 17.204], [2.245, 0.945, 20.362], [2.946, 4.021, 19.548], [7.236, 6.223, 14.614], [9.615, 4.497, 20.828], [9.695, 2.028, 18.629], [9.526, 6.084, 18.057], [0.69, 1.039, 24.53], [4.063, 8.298, 20.484], [7.409, 1.052, 23.15], [4.344, 2.624, 13.077], [1.024, 0.431, 14.189], [5.941, 1.047, 24.543], [3.735, 0.737, 17.26], [3.281, 6.285, 23.439], [0.74, 2.395, 20.516], [1.835, 9.787, 24.957], [8.162, 8.264, 19.667], [4.644, 6.288, 24.921], [8.625, 2.799, 21.33], [1.836, 6.284, 24.958], [4.652, 2.57, 17.384], [7.089, 6.3, 24.971], [1.839, 2.785, 24.957], [9.09, 6.36, 21.278], [4.694, 4.544, 22.956], [0.692, 8.037, 24.534], [4.69, 1.042, 22.958], [0.691, 4.537, 24.533], [1.187, 8.621, 17.82], [6.065, 5.411, 20.796], [4.647, 2.796, 24.912], [4.918, 5.096, 18.145], [1.465, 5.706, 15.987], [9.844, 8.317, 20.869], [0.112, 2.022, 16.283], [5.357, 1.137, 20.813], [7.008, 3.615, 16.68], [7.522, 2.697, 18.469], [9.937, 1.051, 22.946], [3.263, 9.963, 21.413], [9.941, 8.046, 22.95], [4.694, 8.036, 22.961], [9.894, 9.8, 24.904], [5.94, 4.547, 24.545], [8.527, 6.3, 23.439], [8.445, 4.44, 19.08], [7.412, 8.048, 23.153], [7.09, 2.798, 24.965], [7.086, 9.798, 24.963], [4.086, 0.814, 19.344], [9.481, 1.076, 20.649], [3.493, 6.451, 21.186], [2.163, 1.037, 23.142], [9.895, 6.295, 24.912], [2.606, 8.862, 19.197], [8.525, 2.801, 23.434], [3.28, 9.788, 23.44], [0.08, 7.538, 19.143], [1.038, 3.289, 18.394], [0.176, 7.139, 16.609], [9.938, 4.549, 22.95], [2.167, 8.035, 23.149], [7.411, 4.554, 23.155], [2.163, 4.536, 23.144], [3.608, 2.38, 21.318], [9.897, 2.797, 24.906], [5.942, 8.044, 24.548], [3.279, 2.788, 23.435], [5.876, 2.662, 15.14], [5.965, 2.858, 19.864], [6.522, 2.178, 11.956], [8.073, 1.185, 17.005], [4.524, 4.639, 20.363], [2.001, 1.443, 18.332], [6.792, 9.095, 18.679], [1.356, 2.162, 14.424], [7.547, 0.879, 19.642], [1.451, 4.104, 14.529], [7.133, 1.513, 14.057], [0.457, 4.914, 19.494], [7.393, 9.202, 15.645], [8.052, 9.194, 12.875], [2.637, 7.221, 14.779], [10.317, 10.098, 17.481], [5.522, 10.069, 17.727], [7.832, 6.883, 17.525], [6.575, 3.922, 13.617], [6.474, 9.74, 14.202], [3.564, 7.271, 12.625], [4.984, 7.776, 16.07], [6.243, 6.096, 16.435], [5.743, 9.633, 20.592], [2.486, 4.221, 17.093], [2.832, 1.785, 15.698], [8.691, 9.851, 21.42], [5.348, 7.689, 19.048], [0.501, 10.144, 20.452]]}, "structure_after_r2SCAN": {"cell_angstrom": [10.5, 10.5, 30.0], "elements": "Si O O O O Si O Si O O O O O O O O Si O O O O Si Si O Si Si Si Si O O O O O O O O O Si O O O Si Si O O O Si O Si Si Si Si O O Si O O O O O O O Si Si O O Si Si O Si O O Hf O O O Hf O O Hf O Hf Hf Hf O O O Hf Hf Hf O O O O O O O O O O O Hf O Hf Hf O O O Hf Hf O Hf O Hf O O O O O Hf Hf O O O O O Hf O O O O Hf Hf O Hf O O O O O O O Hf Hf U O Yb O U O U U O O O O O O O O O O O U U O Yb O O O O O O", "tags": "11111001100110100000000001110111011111111100100110011011011010110000000121211111112121121212121212212222112111111121222221222111221221112222122211111111111111111111111111111", "positions_angstrom": [[3.474, 8.257, 15.947], [5.223, 4.186, 11.104], [1.821, 6.614, 11.961], [4.65, 6.736, 10.827], [4.12, 0.26, 10.19], [8.188, 0.898, 6.677], [1.486, 5.811, 5.029], [2.675, 10.478, 10.871], [10.477, 4.91, 11.105], [5.612, 6.841, 7.025], [10.018, 4.666, 8.288], [10.363, 2.66, 12.236], [0.214, 4.944, 17.104], [2.063, 1.444, 7.649], [5.083, 1.064, 15.42], [3.98, 1.221, 5.7], [5.26, 0.381, 6.271], [0.76, 6.857, 7.344], [5.217, 0.581, 7.871], [10.128, 4.132, 5.781], [8.543, 2.496, 7.004], [6.962, 6.324, 7.824], [1.515, 7.2, 5.938], [6.756, 0.891, 5.865], [4.861, 9.972, 8.979], [1.52, 5.3, 11.048], [0.325, 1.411, 11.236], [9.807, 1.277, 17.196], [9.312, 0.175, 5.703], [2.826, 9.294, 11.94], [9.019, 4.892, 13.219], [2.531, 4.105, 11.538], [3.102, 7.544, 6.151], [8.711, 9.05, 10.258], [5.506, 10.702, 12.774], [4.062, 5.488, 13.118], [6.228, 9.364, 9.57], [4.253, 4.45, 17.124], [1.713, 10.136, 9.62], [0.117, 1.617, 9.596], [6.508, 5.612, 9.226], [7.491, 5.504, 13.338], [1.259, 4.335, 5.742], [4.125, 8.691, 8.286], [1.761, 5.699, 9.517], [7.865, 5.227, 6.958], [2.407, 1.551, 6.018], [8.083, 3.52, 11.188], [9.399, 4.014, 11.893], [0.943, 5.465, 8.165], [9.067, 4.085, 7.037], [7.724, 9.152, 8.989], [4.867, 4.855, 15.657], [0.387, 9.993, 7.568], [8.567, 10.081, 11.519], [10.101, 10.595, 11.773], [1.448, 0.438, 5.322], [7.669, 0.82, 11.069], [6.989, 6.056, 11.875], [7.754, 7.709, 8.256], [1.945, 1.296, 11.531], [8.077, 10.421, 8.023], [5.898, 5.698, 10.72], [4.005, 4.122, 12.256], [0.643, 8.482, 5.385], [5.111, 9.277, 5.946], [0.287, 9.986, 5.944], [4.492, 8.036, 6.829], [2.027, 2.975, 5.284], [0.948, 0.635, 8.569], [1.867, 4.512, 7.245], [5.162, 8.162, 13.238], [8.703, 10.269, 23.312], [2.886, 9.74, 16.347], [4.823, 10.262, 24.798], [2.795, 7.294, 17.107], [2.425, 1.323, 20.31], [2.973, 4.533, 19.533], [7.276, 6.433, 14.592], [9.376, 5.051, 20.754], [9.842, 2.374, 18.529], [9.695, 6.478, 18.007], [0.869, 1.507, 24.409], [4.354, 8.758, 20.299], [7.588, 1.52, 23.029], [4.35, 2.818, 13.149], [1.107, 0.672, 14.103], [6.12, 1.515, 24.422], [3.711, 1.078, 17.237], [3.46, 6.753, 23.318], [0.938, 2.722, 20.474], [2.014, 10.255, 24.836], [8.58, 9.062, 19.229], [4.823, 6.756, 24.8], [8.764, 3.213, 21.237], [2.015, 6.752, 24.836], [4.683, 2.89, 17.235], [7.268, 6.768, 24.85], [2.018, 3.254, 24.836], [9.025, 6.948, 21.158], [4.873, 5.012, 22.834], [0.871, 8.505, 24.413], [4.869, 1.51, 22.837], [0.87, 5.005, 24.412], [1.403, 8.909, 17.768], [6.262, 5.807, 20.644], [4.826, 3.264, 24.791], [5.082, 5.424, 18.105], [1.579, 5.96, 15.956], [10.006, 8.785, 20.747], [-0.164, 2.184, 15.966], [5.543, 1.524, 20.717], [7.149, 3.482, 16.545], [7.647, 3.015, 18.456], [10.116, 1.519, 22.825], [3.52, 10.377, 21.296], [10.12, 8.514, 22.829], [4.873, 8.504, 22.84], [10.073, 10.268, 24.783], [6.12, 5.015, 24.424], [8.706, 6.768, 23.318], [8.459, 4.804, 18.925], [7.591, 8.516, 23.032], [7.269, 3.266, 24.844], [7.266, 10.266, 24.841], [4.223, 1.267, 19.28], [9.69, 1.506, 20.611], [3.751, 6.925, 21.029], [2.342, 1.505, 23.021], [10.074, 6.763, 24.791], [2.881, 9.354, 19.028], [8.704, 3.269, 23.313], [3.459, 10.256, 23.319], [0.317, 7.877, 19.124], [1.248, 3.773, 18.584], [0.332, 7.43, 16.571], [10.118, 5.017, 22.828], [2.346, 8.504, 23.028], [7.59, 5.022, 23.034], [2.342, 5.004, 23.023], [3.791, 2.877, 21.219], [10.076, 3.265, 24.785], [6.122, 8.512, 24.427], [3.458, 3.256, 23.314], [5.827, 2.9, 15.053], [6.058, 3.29, 19.751], [6.539, 2.276, 11.886], [8.199, 1.011, 17.283], [4.661, 5.015, 20.341], [2.11, 1.899, 18.309], [7.025, 9.704, 18.361], [1.288, 2.429, 14.387], [7.616, 1.365, 19.724], [1.41, 4.397, 14.553], [7.129, 1.685, 14.046], [0.384, 5.312, 19.62], [7.366, 9.448, 15.678], [8.003, 9.416, 12.887], [2.709, 7.494, 14.678], [10.687, 10.444, 17.446], [5.577, 10.607, 17.605], [8.002, 7.194, 17.448], [6.594, 4.119, 13.568], [6.411, 9.943, 14.184], [3.577, 7.439, 12.551], [5.056, 8.232, 15.86], [6.296, 6.599, 16.433], [5.969, 10.057, 20.399], [2.634, 4.591, 17.073], [2.712, 2.1, 15.713], [8.858, 10.293, 21.322], [5.632, 8.223, 18.771], [0.7, 10.533, 20.414]]}, "run_times": ["melt and quench of 2 cells with the learned potential PET-MAD, 64 runs (173 atoms): 2,969 to 5,810 s each on 4 vCPUs (AMD EPYC, Intel Xeon).", "r²SCAN relaxation in VASP, 127 runs (173 atoms): 1,730 to 6,597 s each on 16 vCPUs (AMD EPYC, Intel Xeon).", "HSE06 single point in VASP, 4 runs (173 atoms): 1,782 to 3,195 s each on 16 vCPUs (AMD EPYC, Intel Xeon).", "r²SCAN relaxation in VASP, with no result as it passed its time limit: 24,004 s on 16 vCPUs (Intel Xeon)."]}